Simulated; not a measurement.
{"title": "H₂S(g) → SH* + H*, at two bonded surface atoms (bare In and bare Sb) on InSb(110)", "sort": "dissociative adsorption", "process": "epitaxy on InSb from the vapour, or its doping, pretreatment or contamination", "equation": "H₂S(g) → SH* + H*", "surface": "InSb(110): unreconstructed, and the face of cleavage rather than the usual one of growth. It is clean. The site is two bonded surface atoms (In and Sb), which are bare. In the equation, * marks a group on the surface.", "molecules": ["hydrogen sulfide"], "series": [{"series": "dissociative adsorption, as the crystal changes (reaction: H₂S(g) → SH* + H*; face: (110); cover of the other sites: none; site: two bonded surface atoms)", "what_changes": "the crystal", "here": "InSb, at two bonded surface atoms (bare In and bare Sb)"}, {"series": "dissociative adsorption, as the reaction changes (crystal: InSb; face: (110); cover of the other sites: none; at two bonded surface atoms (bare In and bare Sb))", "what_changes": "the reaction", "here": "H₂S(g) → SH* + H*"}], "method": {"slab": "The slab has 5 atomic layers, and was built at the bulk's r²SCAN+rVV10 lattice constants. Its lowest layer is held, as is the underside's ending of H. The top's reconstruction and cover were chosen, and weren't tested against others. For this record DFT relaxed all but the 24 held atoms of the slab's 72 (In₃₀Sb₃₀H₁₂), in a periodic cell of 13.83 by 13.04 Å at 90° (1.80 nm²) that is 25 Å high.", "dft": "Plane-wave PAW DFT in our DFT code, with a cutoff of 510 eV (around which the plane waves fade out), a 2×2 mesh of k-points shifted from Γ by 0.5 and 0.5 of a step, Gaussian smearing of 0.02 eV and a dipole correction. Each gas is one molecule in a box, at the same cutoff. Structures were converged on r²SCAN+rVV10's own forces, to 0.03 eV/Å unless a doubt says otherwise, by our optimiser, in which a learned potential only chooses the next point. Each energy is then a single point with a search for lower electronic states, magnetic ones included. The values in HSE06-D3(BJ), rev-vdW-DF2, RPBE and ωB97M-V are such single points on r²SCAN+rVV10's structures, and not those methods' own minima or saddles. RPBE has no dispersion term, so can put a state that dispersion binds, as it does a large adsorbed molecule, far too high.", "search": "Paths were searched with the potential PET-MAD (PET-MAD-S 1.6, learned from r²SCAN without spin), with D3(BJ) added. From 2 choices of reacting atoms it relaxed 101 poses with the bonds half made, tried to climb from 16 of them to saddles, and drove the bonds from 10 other starts, and found 14 paths, repeats included. The choices were of these sorts: SH goes to the In atom and H to the Sb atom; SH goes to the Sb atom and H to the In atom. 2 of the lowest paths were then tried in DFT. The record gives one that runs downhill from the gas if there is one, and otherwise the lowest, preferring those without side reactions. Each saddle has a negative curvature in DFT, and was followed down on both sides. A lower path, or another reaction altogether, may exist. Any barrier between the gas and the path's start wasn't searched for in DFT.", "zero_point_terms": "They are harmonic, from the vibrations of 9 atoms at and around the reacting bonds, with all the others held. Each is for r²SCAN+rVV10's own states, and needn't suit a method whose value is between others.", "warnings": "The optimiser's points go through the program's interface for dynamics, which can warn of a trajectory's energy whenever the search jumps to an unrelated structure. A real change of electronic state at a given structure shows against its single point, and is then listed as a doubt."}, "known_errors": ["This sort of step missed our check against measurements. Against 3 measured activation energies of hydrides' and HCl's sticking on Si(001) and Ge(001), with zero-point terms added and the lowest of our mechanisms for each, r²SCAN+rVV10 was off by 0.33 eV on average (98% of their mean size), and too low in each. On the same structures the error was 0.26 eV (77%) in HSE06-D3(BJ), 0.21 eV (62%) in rev-vdW-DF2, 0.19 eV (57%) in RPBE. An apparent activation energy of sticking is only a rough measure of the saddle's energy from the gas.", "In 94 random steps of this kind, a second search with two to four times the tries found a path more than 0.1 eV lower, or one with no barrier, in 6, where barriers averaged 1.0 eV. Six slower ones hadn't ended, and neither search can find a mechanism that wasn't among its routes.", "On our structures, mostly of non-metals, VASP's single points repeated 133 of r²SCAN+rVV10's barriers to 0.008 eV on average (1% of their mean size), and 159 reaction energies to 0.012 eV (1%). A finer k-mesh moved such values by under 0.01 eV on average (under 1%), and by 0.17 eV at most.", "Energies are electronic ones, extrapolated to no smearing, with no zero-point, thermal or entropy terms and no spin–orbit coupling. They hold for this slab and coverage, and the slab's size wasn't varied for this case."], "reacting_bonds": {"site_and_mechanism": "SH goes to the In atom and H to the Sb atom", "bonds_to_form": ["S73–In8", "H74–Sb4"], "bonds_to_break": ["S73–H74"]}, "outcome": "One saddle was found on the path.", "values": [{"quantity": "barrier", "definition": "The energy of the saddle less that of the adsorbed complex. The path itself starts 0.07 eV above the latter, and no barrier between those two was calculated.", "eV": {"r²SCAN+rVV10": 1.07, "HSE06-D3(BJ)": 1.17, "rev-vdW-DF2": 0.99, "RPBE": 0.96, "ωB97M-V": 1.33}, "agreement": "The slab's 4 methods with dispersion span 0.34 eV, or 32% of r²SCAN+rVV10's value.", "zero_point_term_to_add_eV": {"r²SCAN+rVV10": -0.12}}, {"quantity": "saddle's energy from the gas", "definition": "The energy of the saddle less that of the reactants apart. It's negative where the saddle lies below the gas's level.", "eV": {"r²SCAN+rVV10": 0.36, "HSE06-D3(BJ)": 0.38, "rev-vdW-DF2": 0.38, "RPBE": 0.76, "ωB97M-V": 0.66}, "agreement": "The slab's 4 methods with dispersion agree on the sign, and span 0.30 eV, or 83% of r²SCAN+rVV10's value. RPBE, without dispersion, has the same sign as r²SCAN+rVV10.", "zero_point_term_to_add_eV": {"r²SCAN+rVV10": -0.06}}, {"quantity": "reverse barrier", "definition": "The energy of the saddle less that of the path's end.", "eV": {"r²SCAN+rVV10": 0.65, "HSE06-D3(BJ)": 0.72, "rev-vdW-DF2": 0.59, "RPBE": 0.57, "ωB97M-V": 1.0}, "agreement": "The slab's 4 methods with dispersion span 0.41 eV, or 63% of r²SCAN+rVV10's value.", "zero_point_term_to_add_eV": {"r²SCAN+rVV10": -0.06}}, {"quantity": "adsorption energy", "definition": "The energy of the adsorbed complex less that of the reactants apart. It's negative where the gas binds, before it reacts. Only places near the reacting sites were searched.", "eV": {"r²SCAN+rVV10": -0.7, "HSE06-D3(BJ)": -0.8, "rev-vdW-DF2": -0.61, "RPBE": -0.2, "ωB97M-V": -0.67}, "agreement": "The slab's 4 methods with dispersion agree on the sign, and span 0.19 eV, or 27% of r²SCAN+rVV10's value. RPBE, without dispersion, has the same sign as r²SCAN+rVV10.", "zero_point_term_to_add_eV": {"r²SCAN+rVV10": 0.06}}, {"quantity": "reaction energy", "definition": "The energy of the path's end less that of the reactants apart. It's negative where the step releases energy. The product is the minimum in which this path ends, and may not be the lowest.", "eV": {"r²SCAN+rVV10": -0.29, "HSE06-D3(BJ)": -0.35, "rev-vdW-DF2": -0.21, "RPBE": 0.18, "ωB97M-V": -0.34}, "agreement": "The slab's 4 methods with dispersion agree on the sign, and span 0.14 eV, or 48% of r²SCAN+rVV10's value. RPBE, without dispersion, has the opposite sign to r²SCAN+rVV10.", "zero_point_term_to_add_eV": {"r²SCAN+rVV10": 0.0}}, {"quantity": "reaction energy to the lowest product found", "definition": "The same equation's energy, to the lowest product of a separate search over sites and conformers, which a learned potential proposed and DFT relaxed. No path to that product was calculated. This case's series take this value. Its route or site, before it relaxed: SH goes to the In atom and H to the Sb atom. In it Sb4 is bonded to H74, In7, In16 and In8; In8 is bonded to S73, Sb5, Sb20 and Sb4; S73 is bonded to H75 and In8; H74 is bonded to Sb4.", "eV": {"r²SCAN+rVV10": -0.58, "HSE06-D3(BJ)": -0.69, "rev-vdW-DF2": -0.46, "RPBE": -0.09, "ωB97M-V": -0.63}, "agreement": "The slab's 4 methods with dispersion agree on the sign, and span 0.23 eV, or 40% of r²SCAN+rVV10's value. RPBE, without dispersion, has the same sign as r²SCAN+rVV10."}], "rate_constants": {"about": "log₁₀ of rates in s⁻¹ over one saddle at one site, by harmonic transition-state theory. Each takes its method's energies, and r²SCAN+rVV10's quantum vibrations of the atoms that the zero-point terms cover, with those under 50 cm⁻¹ raised to that. The spread is that of the methods with dispersion. It isn't the whole error, since tunnelling, other paths, anharmonic motion and the other atoms' entropy are left out. None is given where a barrier is too low for the theory, or from a molecule that the method binds by under 3kT. They haven't been checked against measurements, and aren't rates of growth or etching.", "tables": [{"of": "From the gas over the saddle. It's for a free site and an ideal gas at 1 Torr, and holds while adsorbed molecules mostly desorb again. None is given where they would mostly fill the site.", "rates": [{"celsius": 300, "log10_per_second": {"r²SCAN+rVV10": -0.3, "HSE06-D3(BJ)": -0.4, "rev-vdW-DF2": -0.4, "RPBE": -3.8, "ωB97M-V": -2.9}, "spread_in_decades": 2.6}, {"celsius": 400, "log10_per_second": {"r²SCAN+rVV10": 0.2, "HSE06-D3(BJ)": 0.1, "rev-vdW-DF2": 0.1, "RPBE": -2.8, "ωB97M-V": -2.0}, "spread_in_decades": 2.2}, {"celsius": 500, "log10_per_second": {"r²SCAN+rVV10": 0.5, "HSE06-D3(BJ)": 0.5, "rev-vdW-DF2": 0.5, "RPBE": -2.0, "ωB97M-V": -1.4}, "spread_in_decades": 1.9}]}, {"of": "From the adsorbed complex over the saddle. The molecule can desorb instead, so this doesn't rank gases by how readily they react.", "rates": [{"celsius": 300, "log10_per_second": {"r²SCAN+rVV10": 4.3, "HSE06-D3(BJ)": 3.4, "rev-vdW-DF2": 5.0, "RPBE": null, "ωB97M-V": 2.0}, "spread_in_decades": 3.0}, {"celsius": 400, "log10_per_second": {"r²SCAN+rVV10": 5.6, "HSE06-D3(BJ)": 4.8, "rev-vdW-DF2": 6.2, "RPBE": null, "ωB97M-V": 3.6}, "spread_in_decades": 2.6}, {"celsius": 500, "log10_per_second": {"r²SCAN+rVV10": 6.6, "HSE06-D3(BJ)": 5.9, "rev-vdW-DF2": 7.1, "RPBE": null, "ωB97M-V": 4.8}, "spread_in_decades": 2.3}]}, {"of": "Backwards from the path's end over the saddle.", "rates": [{"celsius": 300, "log10_per_second": {"r²SCAN+rVV10": 7.1, "HSE06-D3(BJ)": 6.4, "rev-vdW-DF2": 7.6, "RPBE": 7.8, "ωB97M-V": 4.0}, "spread_in_decades": 3.6}, {"celsius": 400, "log10_per_second": {"r²SCAN+rVV10": 7.9, "HSE06-D3(BJ)": 7.3, "rev-vdW-DF2": 8.3, "RPBE": 8.4, "ωB97M-V": 5.3}, "spread_in_decades": 3.0}, {"celsius": 500, "log10_per_second": {"r²SCAN+rVV10": 8.5, "HSE06-D3(BJ)": 8.0, "rev-vdW-DF2": 8.9, "RPBE": 9.0, "ωB97M-V": 6.2}, "spread_in_decades": 2.7}]}]}, "states": {"about": "All of these are r²SCAN+rVV10's, unless a key names another method. An atom's number is its place in the cell, and a bonded neighbour is any atom within about 1.3 times the sum of the covalent radii, which at a saddle can be a mere contact. Energies count from the surface before the step, with any arriving gas far away. An imaginary wavenumber is from DFT's curvature along a direction that the optimiser's model gave, so its size is a lower limit. Stiff vibrations are the harmonic ones above 1300 cm⁻¹, of the atoms around the reacting bonds alone. A slab's gap and edges are those of the whole thin slab at its k-points, surface states and underside included, so they aren't the material's own. Those points omit Γ, so they can overstate even the slab's gap, and serve only to compare states. Where a molecule has no bound empty level, its LUMO is a state of its box. The dipole is the whole cell's, and is positive where its positive end is on top.", "in_order": [{"state": "the surface before the step", "is": "a minimum", "bonded_neighbours_Å": {"Sb4": "In7 2.81, In8 2.81, In16 2.84", "In8": "Sb20 2.80, Sb5 2.81, Sb4 2.81"}, "bader_charges_e": {"Sb4": -0.42, "In8": 0.47}, "gap_eV": {"r²SCAN+rVV10": 1.45, "HSE06-D3(BJ)": 1.76}, "band_edges_from_the_vacuum_eV": {"r²SCAN+rVV10": {"highest_filled": -5.04, "lowest_empty": -3.59}, "HSE06-D3(BJ)": {"highest_filled": -5.16, "lowest_empty": -3.4}}, "dipole_e_Å": 0.25}, {"state": "the arriving gas", "is": "a molecule of H₂S", "lengths_Å": {"S73–H74": 1.34}, "stiff_vibrations_per_cm": [2704, 2718], "bonded_neighbours_Å": {"S73": "H74 1.34, H75 1.34", "H74": "S73 1.34"}, "bader_charges_e": {"S73": 0.05, "H74": -0.03}, "homo_lumo_gap_eV": {"r²SCAN+rVV10": 6.17, "HSE06-D3(BJ)": 6.45}}, {"state": "the adsorbed complex", "is": "a minimum off the path, the lowest that was found with the gas whole, which may lie at another site", "energy_eV": -0.7, "lengths_Å": {"S73–H74": 1.36, "S73–In8": 2.81, "H75–Sb11": 2.92}, "stiff_vibrations_per_cm": [2465, 2481], "bonded_neighbours_Å": {"In8": "Sb20 2.80, Sb5 2.83, Sb4 2.83, S73 2.81", "Sb11": "In2 2.81, In3 2.82, In23 2.85", "S73": "H74 1.36, H75 1.36, In8 2.81", "H74": "S73 1.36", "H75": "S73 1.36"}, "bader_charges_e": {"In8": 0.56, "Sb11": -0.48, "S73": -0.07, "H74": 0.05, "H75": 0.05, "sum over the atoms from the gas": 0.02}, "gap_eV": {"r²SCAN+rVV10": 1.47, "HSE06-D3(BJ)": 1.79}, "dipole_e_Å": 0.34}, {"state": "the path's start", "is": "a minimum", "energy_eV": -0.63, "lengths_Å": {"S73–In8": 2.85, "H74–Sb4": 4.6, "S73–H74": 1.36}}, {"state": "the saddle", "is": "a saddle", "energy_eV": 0.36, "lengths_Å": {"S73–In8": 2.58, "H74–Sb4": 1.93, "S73–H74": 1.9}, "angles_deg": {"H74–S73–In8": 56, "S73–H74–Sb4": 163}, "imaginary_wavenumber_per_cm": 601, "stiff_vibrations_per_cm": [2663], "bonded_neighbours_Å": {"Sb4": "H74 1.93, In7 2.82, In16 2.86, In8 3.20", "In8": "H74 2.19, S73 2.58, Sb20 2.78, Sb5 2.78, Sb4 3.20", "S73": "H75 1.35, In8 2.58", "H74": "Sb4 1.93, In8 2.19"}, "bader_charges_e": {"Sb4": -0.3, "In8": 0.69, "S73": -0.36, "H74": -0.1, "sum over the atoms from the gas": -0.49}, "gap_eV": {"r²SCAN+rVV10": 1.49, "HSE06-D3(BJ)": 1.8}, "dipole_e_Å": 0.21}, {"state": "the path's end", "is": "a minimum", "energy_eV": -0.29, "lengths_Å": {"S73–In8": 2.43, "H74–Sb4": 1.75, "S73–H74": 3.52}, "stiff_vibrations_per_cm": [1732, 2666], "bonded_neighbours_Å": {"Sb4": "H74 1.75, In7 2.81, In16 2.85, In8 3.52", "In8": "S73 2.43, Sb5 2.78, Sb20 2.79, Sb4 3.52", "S73": "H75 1.35, In8 2.43", "H74": "Sb4 1.75"}, "bader_charges_e": {"Sb4": 0.02, "In8": 0.76, "S73": -0.45, "H74": -0.37, "sum over the atoms from the gas": -0.85}, "gap_eV": {"r²SCAN+rVV10": 1.49, "HSE06-D3(BJ)": 1.8}, "dipole_e_Å": 0.17, "other_bonds_since_the_reactants": "Sb4–In8 parted"}]}, "structures": {"about": "Positions in Å of the reacting groups and the atoms that hold them, with the vacuum along +z. The slab is periodic in its plane, so two bonded atoms may be printed a cell apart. The minima and saddles are r²SCAN+rVV10's.", "the path's start": "Sb4 2.31 4.57 16.93; Sb5 6.90 4.57 16.94; In7 0.00 5.91 16.11; In8 4.61 6.09 16.27; In16 2.31 3.21 14.45; Sb20 4.62 8.05 14.27; S73 4.63 7.91 18.45; H74 3.75 8.82 17.94; H75 3.65 7.27 19.12", "the saddle": "Sb4 2.27 4.51 16.96; Sb5 6.93 4.47 16.95; In7 -0.06 5.85 16.13; In8 4.89 6.24 16.31; In16 2.37 3.28 14.38; Sb20 4.59 8.06 14.22; S73 3.99 7.62 18.29; H74 3.00 6.24 17.43; H75 4.32 6.68 19.19", "the path's end": "Sb4 2.29 4.65 16.81; Sb5 6.93 4.53 16.96; In7 -0.12 5.91 16.08; In8 5.17 6.65 16.55; In16 2.26 3.15 14.39; Sb20 4.65 8.11 14.23; S73 4.44 7.92 18.49; H74 3.16 5.88 15.93; H75 5.02 7.07 19.36"}, "run_times": ["relaxations with the learned potential PET-MAD and D3(BJ) (72 atoms): 26 s on 8 vCPUs (AMD EPYC).", "search for the step's paths with the learned potential PET-MAD and D3(BJ) (75 atoms): 871 s on 16 vCPUs (AMD EPYC).", "r²SCAN+rVV10 relaxation in our DFT code, with the learned potential PET-MAD choosing the steps, 7 runs (72 to 75 atoms): 89 to 342 s each on 16 vCPUs (Intel Xeon).", "r²SCAN+rVV10 single point in our DFT code, with a search for lower electronic states, 10 runs (72 to 75 atoms): 109 to 464 s each on 16 vCPUs (AMD EPYC, Intel Xeon).", "r²SCAN+rVV10 relaxation of a molecule in our DFT code, with the learned potential PET-MAD choosing the steps (3 atoms): 16 s on 8 vCPUs (AMD EPYC).", "r²SCAN+rVV10 single point of a molecule in our DFT code, with a search for lower electronic states (3 atoms): 17 s on 8 vCPUs (AMD EPYC).", "r²SCAN+rVV10 search for saddles and their ends in our DFT code, with the learned potential PET-MAD choosing the steps (75 atoms): 1,059 s on 16 vCPUs (AMD EPYC).", "search for the lowest product with the learned potential PET-MAD and D3(BJ) (75 atoms): 146 s on 16 vCPUs (Intel Xeon).", "rev-vdW-DF2 single point in our DFT code, with a search for lower electronic states, 2 runs (72 to 75 atoms): 99 to 103 s each on 16 vCPUs (AMD EPYC).", "RPBE single point in our DFT code, with a search for lower electronic states, 2 runs (72 to 75 atoms): 66 to 127 s each on 16 vCPUs (AMD EPYC, Intel Xeon 6975P-C).", "HSE06-D3(BJ) single point in our DFT code, with a search for lower electronic states (75 atoms): 969 s on 16 vCPUs (AMD EPYC).", "a run of our DFT code that needed more memory (75 atoms): 1,398 s on 16 vCPUs (AMD EPYC).", "ωB97M-V single point in our DFT code, with a search for lower electronic states, 2 runs (72 to 75 atoms): 75 to 89 s each on one H100.", "rev-vdW-DF2 single point of a molecule in our DFT code, with a search for lower electronic states (3 atoms): 11 s on 8 vCPUs (AMD EPYC).", "RPBE single point of a molecule in our DFT code, with a search for lower electronic states (3 atoms): 8 s on 8 vCPUs (AMD EPYC).", "HSE06-D3(BJ) single point of a molecule in our DFT code, with a search for lower electronic states (3 atoms): 14 s on 8 vCPUs (AMD EPYC).", "ωB97M-V single point of a molecule in our DFT code, with a search for lower electronic states (3 atoms): 28 s on 8 vCPUs (AMD EPYC).", "HSE06-D3(BJ) single point in our DFT code, with a search for lower electronic states (72 atoms): 26 s on one H100.", "rev-vdW-DF2 single points on 3 structures in our DFT code, with a search for lower electronic states (75 atoms): 317 s on 16 vCPUs (Intel Xeon).", "RPBE single points on 3 structures in our DFT code, with a search for lower electronic states (75 atoms): 203 s on 16 vCPUs (AMD EPYC).", "HSE06-D3(BJ) single points on 3 structures in our DFT code, with a search for lower electronic states (75 atoms): 104 s on one H100.", "ωB97M-V single points on 3 structures in our DFT code, with a search for lower electronic states (75 atoms): 241 s on one H100.", "r²SCAN+rVV10 force constants by finite differences in our DFT code, 4 runs (72 to 75 atoms): 817 to 1,319 s each on 16 vCPUs (AMD EPYC, Intel Xeon).", "r²SCAN+rVV10 force constants by finite differences in our DFT code (3 atoms): 31 s on 8 vCPUs (AMD EPYC)."]}